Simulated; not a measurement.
{"formula": "SrMg2O3", "space_group": "Immm", "property": "Bader charges", "method": {"name": "r²SCAN, with Bader's analysis of the density", "program": "our DFT code", "known_error": "In our tests on over 100 crystals, our DFT code's and VASP's mean charges of an element differed by 0.01 e in the median, and by about 0.3 e at most, in perchlorates, where our DFT code's match a calculation with all the electrons."}, "notes": ["Sites are numbered by element in the order of the structure's list, and are given only where an element's atoms differ by 0.05 e or more.", "A Bader charge is not an oxidation state: in a salt it's usually smaller, and in an alloy it also counts how the atoms share the space.", "Our own script averages the atoms' charges, and gives any maximum of the density on a bond between two like atoms of a non-metal or metalloid to those atoms.", "The remaining notes are on the crystal's structure and ground state.", "The gap in r²SCAN is typically 20 to 30% too narrow, by our tests."], "structure": {"cell": {"a": 3.354, "b": 4.139, "c": 10.55}, "sites": [["Sr", "2a", 0, 0, 0], ["Mg", "4i", 0, 0, 0.3104], ["O", "2c", 0.5, 0.5, 0], ["O", "4j", 0.5, 0, 0.2014]], "relaxed_in": "r²SCAN", "starting_structure": "a calculated one from the Open Quantum Materials Database"}, "values": {"mean_charges_e": {"Sr": 1.57, "Mg": 1.73, "O": -1.68}, "charges_of_unlike_sites_e": {"O1": -1.63, "O2": -1.7}, "mean_basin_volumes_Å3": {"Sr": 16.2, "Mg": 4.7, "O": 15.9}}, "ground_state": {"method": "r²SCAN", "program": "our DFT code", "energy_above_hull_meV_per_atom": 70, "magnetic_order": "none"}, "notes_on_the_results": {"notes": ["The remaining notes are on the crystal's structure and ground state.", "The crystal's relaxation began in space group Pmmn with 12 atoms in the primitive cell, and ended within 0.03 Å of the higher symmetry of space group Immm."]}, "run_times": {"this_property": ["Our DFT code, r²SCAN single point with Bader charges (6 atoms, 540 k-points): 6 s on 4 vCPUs (AMD EPYC)."]}}